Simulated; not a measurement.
{"formula": "Ba2Pd6GaAl", "space_group": "R-3m", "property": "Bader charges", "method": {"name": "r²SCAN, with Bader's analysis of the density", "program": "our DFT code", "known_error": "In our tests on over 100 crystals, our DFT code's and VASP's mean charges of an element differed by 0.01 e in the median, and by about 0.3 e at most, in perchlorates, where our DFT code's match a calculation with all the electrons."}, "notes": ["A Bader charge is not an oxidation state: in a salt it's usually smaller, and in an alloy it also counts how the atoms share the space.", "Our own script averages the atoms' charges, and gives any maximum of the density on a bond between two like atoms of a non-metal or metalloid to those atoms.", "Electrons between the atoms, as in an electride, count as an atom's unless the density has a maximum there."], "caution": "The crystal's structure or ground state is in some doubt; see the notes after the results.", "values": {"mean_charges_e": {"Ba": 1.33, "Pd": -0.8, "Ga": 0.32, "Al": 1.83}, "mean_basin_volumes_Å3": {"Ba": 27.0, "Pd": 23.5, "Ga": 16.6, "Al": 7.2}}, "structure": {"cell": {"a": 6.713, "c": 16.825}, "sites": [["Ba", "6c", 0, 0, 0.2867], ["Pd", "18h", 0.1354, 0.8646, 0.1187], ["Ga", "3a", 0, 0, 0], ["Al", "3b", 0, 0, 0.5]], "relaxed_in": "r²SCAN", "starting_structure": "a calculated one from the Alexandria database"}, "ground_state": {"method": "r²SCAN", "program": "our DFT code", "energy_above_hull_meV_per_atom": 84, "magnetic_order": "none"}, "notes_on_the_results": {"notes": ["The remaining notes are on the crystal's structure and ground state.", "The crystal's relaxation began in space group R-3 with 10 atoms in the primitive cell, and ended within 0.03 Å of the higher symmetry of space group R-3m.", "The ground state's bands, in r²SCAN, touch or overlap only slightly, and that functional can close a real gap."]}, "run_times": {"this_property": ["Our DFT code, r²SCAN single point with Bader charges (10 atoms, 432 k-points): 12 s on 16 vCPUs (AMD EPYC)."]}}